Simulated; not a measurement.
{"formula": "BiMnFeAmO6", "space_group": "P2_1", "property": "band gap", "method": {"name": "HSE06, without phonons or spin–orbit coupling", "program": "our DFT code", "known_error": "We have no test on such magnets, and in our tests on four magnetic dioxides of actinides HSE06 missed the measured gap by 0.3 eV on average."}, "notes": ["The least direct gap is taken within one spin.", "With americium this gap may depend on the code: in our one test, of its diiodide, VASP's was 0.4 eV narrower than our DFT code's.", "Spin–orbit coupling, which is left out, may narrow or close this gap.", "In our tests on 266 insulators with bismuth, it took 0.45 eV off the gap in the median, and up to 1.7.", "HSE06 can hold up moments and open a false gap in a compound that is really a metal, as many with one d electron or a mixed valence are.", "HSE06 with spin–orbit coupling isn't set up here for magnets.", "Coordinates of k are in the reciprocal axes of the conventional cell.", "The remaining notes are on the crystal's structure and ground state.", "Nearly all the compounds of Am from which the hull is built are copies of like elements' compounds, so a missing competing phase is likelier than usual.", "A partly filled 5f shell has several states in r²SCAN, and a calculation can end in one that is up to 0.1 eV per atom above the lowest, with another gap and another ranking of the magnetic orders. In our tests against measurement, r²SCAN bound trivalent americium too weakly, by about 0.8 eV for each Am atom, and tetravalent by 0.4. So it can make americium divalent where it really isn't.", "The ground state's moments on americium are the spins alone, without the orbital moments that spin–orbit coupling brings. In trivalent americium, the usual kind, the orbital moment cancels the spin, so americium may really have no moment.", "r²SCAN puts the filled 5f levels of americium too high and the empty ones too low, so the real gap may be much wider than r²SCAN's, as it was by 1.5 to 2 eV in our tests of three dioxides.", "r²SCAN+U can choose the wrong magnetic order, or give one to a crystal that really has none."], "caution": "The crystal's structure or ground state is in some doubt; see the notes after the results.", "values": {"band_gap_eV": 1.2, "gap_type": "between opposite spins", "valence_top_at": "zone-boundary point k = (0, 0.5, 0.5)", "conduction_bottom_at": "Γ", "least_direct_gap_eV": 2.17, "least_direct_gap_at": "zone-boundary point k = (0.5, 0.5, 0)", "band_gap_with_spin_orbit_eV": null, "sizes_of_the_largest_moments_within_atomic_spheres_μB": {"Am": 5.42, "Fe": 3.35, "Mn": 2.75}}, "structure": {"cell": {"a": 5.429, "b": 5.668, "c": 7.644, "beta": 89.22}, "sites": [["Bi", "2a", 0.2452, 0, 0.0009], ["Mn", "2a", 0.2519, 0.447, 0.2532], ["Fe", "2a", 0.248, 0.4468, 0.7501], ["Am", "2a", 0.2601, 0.8951, 0.5003], ["O", "2a", 0.0438, 0.7693, 0.787], ["O", "2a", 0.0788, 0.7403, 0.2135], ["O", "2a", 0.1676, 0.4686, 0.4952], ["O", "2a", 0.3424, 0.422, 0.0065], ["O", "2a", 0.4326, 0.16, 0.2933], ["O", "2a", 0.4568, 0.1286, 0.7072]], "relaxed_in": "r²SCAN+U (U = 1.7 eV on Mn and 2.5 eV on Fe)", "starting_structure": "a guess, made by putting other elements into another crystal's structure, with its cell estimated from like compounds, by learned potentials and a fit to DFT's volumes"}, "ground_state": {"method": "r²SCAN+U", "program": "our DFT code", "energy_above_hull_meV_per_atom": 82, "band_gap_eV": 0.47, "band_gap_with_spin_orbit_eV": 0.0, "magnetic_order": "ferrimagnetic"}, "notes_on_the_results": {"notes": ["The valence top is in the minority spin, and the conduction bottom in the other.", "The remaining notes are on the crystal's structure and ground state.", "Against the structure on which the magnetic orders were first compared, the lowest one's relaxation strains the crystal by up to 2.3% and shifts atoms by up to 0.05 Å."]}, "run_times": {"this_property": ["Our DFT code, HSE06 single point with band energies, 2 runs (20 atoms, 36 k-points, bands at 9 k-points, spin-polarised): 11 to 12 min each on 16 vCPUs.", "Our DFT code, PBEsol+U single point, 2 runs (20 atoms, 12 k-points, spin-polarised): 44 s to 2.3 min each on 4 vCPUs (Intel Xeon).", "Our DFT code, PBEsol+U search for the lowest filling of the orbitals (20 atoms, 12 k-points, spin-polarised, light settings): 3.9 min on 4 vCPUs (Intel Xeon).", "Together these used 6.6 vCPU-hours."]}}